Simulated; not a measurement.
{"formula": "Sc2MgIr4Ga", "space_group": "P4/mmm", "property": "relaxed structure and formation energy", "method": {"name": "r²SCAN", "program": "our DFT code", "known_error": "On alloys and other crystals with few anions or none in our tests, it missed measured formation enthalpies by 0.05 eV per atom and volumes by 1.5% on average. Its competing phases and elements may have used one too. Put on one zero, their energies agreed within 0.13 meV per atom in nine of ten, but about one magnetic run in fifty ended in another state."}, "notes": ["A learned potential took the relaxation's first steps, and DFT finished it. No distortion of lower symmetry was looked for, except any that an order of spins or orbitals brings, so the crystal may be unstable against one.", "The values with spin–orbit coupling rest on a further run, with no atom moved. All the others leave it out. In our tests on six compounds, our DFT code and VASP differed by 0.01 eV per atom on average in the coupling's effect on the formation energy.", "The hull is built from a list of measured and predicted phases of these elements, in the same method. Most of those were relaxed by a learned potential and then loosely by DFT, which in a few left the potential's cell as it was.", "In our tests the cohesive energies of 22 transition metals missed by 0.4 eV per atom on average, and a compound carries its elements' errors in proportion.", "The states at the Fermi level are averaged over about 0.1 eV.", "A label such as Sc1 counts that element's sites, in the structure's order.", "The formation energy is relative to hcp Sc (ferromagnetic in r²SCAN, unlike the real metal; the moments lower that metal by about 40 meV per Sc atom), hcp Mg, fcc Ir and α-Ga.", "Our list of phases has no other structure of this formula, so none was compared."], "values": {"formation_energy_eV_per_atom": -0.827, "energy_above_hull_meV_per_atom": 4, "cohesive_energy_eV_per_atom": 5.96, "band_gap_eV": 0.0, "states_at_fermi_level_per_eV_per_atom": 0.31, "unenhanced_sommerfeld_coefficient_mJ_per_K2_per_mol_of_atoms": 0.73, "density_g_per_cm3": 12.9, "volume_Å3_per_atom": 15.33, "magnetic_order": "none", "formation_energy_with_spin_orbit_eV_per_atom": -0.802, "band_gap_with_spin_orbit_eV": 0.0, "states_at_fermi_level_with_spin_orbit_per_eV_per_atom": 0.28, "dimensions_of_bonding": 3, "is_polar": false, "nearest_neighbours_Å": {"Ir–Ga": 2.69, "Sc–Ir": 2.69, "Mg–Ir": 2.73}, "neighbours": {"Sc1": "8 Ir at 2.69 Å, 2 Mg at 3.13 Å and 4 Ga at 3.13 Å", "Sc2": "8 Ir at 2.73 Å, 2 Ga at 3.13 Å and 4 Mg at 3.13 Å", "Mg": "8 Ir at 2.73 Å and 6 Sc at 3.13 Å", "Ir": "4 Sc (2 at 2.69 and 2 at 2.73 Å), 2 Ga at 2.69 Å, 2 Mg at 2.73 Å and 6 Ir (1 at 3.07, 4 at 3.13 and 1 at 3.19 Å)", "Ga": "8 Ir at 2.69 Å and 6 Sc at 3.13 Å"}, "lowest_mixture_of_other_formulas": [{"formula": "Sc3MgIr4", "space_group": "R-3m", "share_of_atoms": 0.5, "formation_energy_eV_per_atom": -0.961, "structure_is_from": "Alexandria"}, {"formula": "ScMgIr4Ga2", "space_group": "P4/mmm", "share_of_atoms": 0.5, "formation_energy_eV_per_atom": -0.702, "structure_is_from": "OQMD"}], "energy_above_that_mixture_meV_per_atom": 4}, "structure": {"cell": {"a": 4.426, "c": 6.259}, "sites": [["Sc", "1a", 0, 0, 0], ["Sc", "1d", 0.5, 0.5, 0.5], ["Mg", "1b", 0, 0, 0.5], ["Ir", "4i", 0, 0.5, 0.245], ["Ga", "1c", 0.5, 0.5, 0]], "relaxed_in": "r²SCAN", "before_relaxation": {"source": "a calculated one from the Open Quantum Materials Database", "space_group": "P4/mmm", "cell": {"a": 4.456, "c": 6.316}, "sites": [["Sc", "1a", 0, 0, 0], ["Sc", "1d", 0.5, 0.5, 0.5], ["Mg", "1b", 0, 0, 0.5], ["Ir", "4i", 0, 0.5, 0.2445], ["Ga", "1c", 0.5, 0.5, 0]]}}, "notes_on_the_results": {"notes": ["The relaxed crystal is itself among the listed phases, one from OQMD.", "No lower state came from starting with parallel spins."]}, "run_times": {"relaxation_and_ground_state": ["The learned potential PET-MAD, first guess at the structure, which DFT may not use (8 atoms): 14 s on 4 vCPUs (Intel Xeon).", "Our DFT code, r²SCAN single point, 5 runs (8 atoms): from 8 s (72 k-points, spin-polarised) to 17 s (720 k-points) on 4 vCPUs (AMD EPYC), summing to 57 s.", "Our DFT code, r²SCAN relaxation (8 atoms, 294 k-points, 4 steps): 17 s on 4 vCPUs (AMD EPYC).", "Our DFT code, r²SCAN single point with band energies (8 atoms, 392 k-points, bands at 186 k-points): 18 s on 4 vCPUs (AMD EPYC).", "Our DFT code, r²SCAN single point with density of states (8 atoms, 245 k-points, 1,960-point k-mesh for the density of states): 13 s on 4 vCPUs (AMD EPYC).", "Our DFT code, r²SCAN+SOC single point with density of states (8 atoms, 245 k-points, 1,960-point k-mesh for the density of states): 21 s on 16 vCPUs (AMD EPYC).", "Together these used 14 vCPU-minutes."]}}